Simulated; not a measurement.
{"series": "Core levels of the products of the adsorption of MeCHO on the metals, nitrides and oxides that meet in selective deposition", "what_changes": "the surface", "about": "These values are gathered from the members' own records, and the series may have further members that aren't given here. A pair of members is compared in the methods that have both. The methods disagree on it if two put it in opposite orders, each by more than any stated margin, and it's otherwise too close to tell if one is within that margin. Signs are counted likewise. A percentage is null where the mean size is within the margin. Agreement between methods doesn't show that they're right.", "quantities": [{"quantity": "shift from free MeCHO's O bonded to C, in eV", "methods_and_checks": ["Plane-wave PAW DFT in VASP 6.6.1, as the difference of total energies with and without a core hole, corrected on a surface for the hole's periodic images. Each functional takes the same structure, which r²SCAN+rVV10 in our DFT code relaxed, mostly from a learned potential's proposal. Each element's binding energies are tied to one measured line, so the functionals' agreement on their size shows little, and it's their changes between members that test them. The runs have a frozen core, and on our test molecules r²SCAN's 2p shifts of Al, Si, P and S were on average 6 to 7% larger than all-electron PySCF's, by up to 0.6 eV, and some metals' were off by as large a share or more. A small shift whose initial- and final-state parts nearly cancel can be off by a larger one. A member with unlike atoms of an element gives the sort that its note names. Unless the quantity names an element, that atom can be of another element from one member to the next, as the one that binds comes first. Outside metals each face has its own zero, its vacuum level, so a change of binding energy between faces includes that of their potentials, and spectra wouldn't show it as it stands. Members can differ in their site and coverage, and their own records have the known errors."], "members": [{"member": "bare Ru(0001)", "note": "1s of O in C2H3O, bonded to C, and to Ru of the surface; counted from free MeCHO's O bonded to C", "r²SCAN": -2.53, "RPBE": -2.67, "PBEsol": -2.37}, {"member": "Si(100)-(2×1), with one H on each dimer atom", "note": "1s of O in C2H5O, bonded to C, and to Si of the surface; counted from free MeCHO's O bonded to C", "r²SCAN": -2.22, "HSE06": -2.29, "PBEsol": -2.27}, {"member": "β-Si₃N₄(0001) with 6.0 NH₂ and 6.0 NH per nm²", "note": "1s of O in C2H4O, bonded to C, and to Si of the surface; counted from free MeCHO's O bonded to C; its sort is unchecked against measurements", "r²SCAN": -3.1, "HSE06": -3.15, "PBEsol": -3.14}, {"member": "amorphous SiO₂ with 4.1 OH per nm²", "note": "1s of O in C2H4O, bonded to C, and to Si of the surface; counted from free MeCHO's O bonded to C; its sort is unchecked against measurements", "r²SCAN": -0.08, "HSE06": -0.08, "PBEsol": -0.14}, {"member": "α-cristobalite SiO₂(101) with 4.9 single silanols per nm²", "note": "1s of O in C2H4O, bonded to C, and to Si of the surface; counted from free MeCHO's O bonded to C; its sort is unchecked against measurements", "r²SCAN": -0.58, "HSE06": -0.6, "PBEsol": -0.66}, {"member": "amorphous SiO₂ with 4.1 Si–CH₃ per nm²", "note": "1s of O in C2H4O, bonded to C, and to Si of the surface; counted from free MeCHO's O bonded to C; its sort is unchecked against measurements", "r²SCAN": -1.65, "HSE06": -1.69, "PBEsol": -1.69}, {"member": "α-cristobalite SiO₂(101) with 2.4 OSiMe₃ and 2.4 OH per nm²", "note": "1s of O in C2H4O, bonded to C, and to Si of the surface; counted from free MeCHO's O bonded to C; its sort is unchecked against measurements", "r²SCAN": -1.5, "HSE06": -1.55, "PBEsol": -1.55}], "agreement": {"margin": 0.1, "all methods": {"on_each_member's_sign": {"agree": 6, "disagree": 0, "too_close_to_tell": 1}, "on_each_pair's_order": {"agree": 20, "disagree": 0, "too_close_to_tell": 1}}, "PBEsol against r²SCAN": {"on_each_member's_sign": {"agree": 6, "disagree": 0, "too_close_to_tell": 1}, "on_each_pair's_order": {"agree": 20, "disagree": 0, "too_close_to_tell": 1}, "mean_difference": -0.0229, "mean_absolute_difference_as_percent_of_the_mean_size": 4.1, "mean_absolute_difference_in_changes_between_members_as_percent_of_their_mean_size": 5.6}, "HSE06 against r²SCAN": {"on_each_member's_sign": {"agree": 5, "disagree": 0, "too_close_to_tell": 1}, "on_each_pair's_order": {"agree": 15, "disagree": 0}, "mean_difference": -0.0383, "mean_absolute_difference_as_percent_of_the_mean_size": 2.5, "mean_absolute_difference_in_changes_between_members_as_percent_of_their_mean_size": 2.2}}}, {"quantity": "shift from free MeCHO's C bonded to H, O and C, in eV", "methods_and_checks": ["Plane-wave PAW DFT in VASP 6.6.1, as the difference of total energies with and without a core hole, corrected on a surface for the hole's periodic images. Each functional takes the same structure, which r²SCAN+rVV10 in our DFT code relaxed, mostly from a learned potential's proposal. Each element's binding energies are tied to one measured line, so the functionals' agreement on their size shows little, and it's their changes between members that test them. The runs have a frozen core, and on our test molecules r²SCAN's 2p shifts of Al, Si, P and S were on average 6 to 7% larger than all-electron PySCF's, by up to 0.6 eV, and some metals' were off by as large a share or more. A small shift whose initial- and final-state parts nearly cancel can be off by a larger one. A member with unlike atoms of an element gives the sort that its note names. Unless the quantity names an element, that atom can be of another element from one member to the next, as the one that binds comes first. Outside metals each face has its own zero, its vacuum level, so a change of binding energy between faces includes that of their potentials, and spectra wouldn't show it as it stands. Members can differ in their site and coverage, and their own records have the known errors."], "members": [{"member": "bare Ru(0001)", "note": "1s of C in C2H3O, bonded to O and C, and to Ru of the surface; counted from free MeCHO's C bonded to H, O and C", "r²SCAN": -3.82, "RPBE": -3.87, "PBEsol": -3.52}, {"member": "Si(100)-(2×1), with one H on each dimer atom", "note": "1s of C in C2H5O, bonded to 2 H, O and C; counted from free MeCHO's C bonded to H, O and C", "r²SCAN": -3.17, "HSE06": -3.26, "PBEsol": -3.19}, {"member": "β-Si₃N₄(0001) with 6.0 NH₂ and 6.0 NH per nm²", "note": "1s of C in C2H4O, bonded to H, O and C, and to N of the surface; counted from free MeCHO's C bonded to H, O and C; its sort is unchecked against measurements", "r²SCAN": -2.95, "HSE06": -2.99, "PBEsol": -2.96}, {"member": "amorphous SiO₂ with 4.1 OH per nm²", "note": "1s of C in C2H4O, bonded to H, O and C, and to O of the surface; counted from free MeCHO's C bonded to H, O and C; its sort is unchecked against measurements", "r²SCAN": 0.05, "HSE06": 0.06, "PBEsol": -0.01}, {"member": "α-cristobalite SiO₂(101) with 4.9 single silanols per nm²", "note": "1s of C in C2H4O, bonded to H, O and C, and to O of the surface; counted from free MeCHO's C bonded to H, O and C; its sort is unchecked against measurements", "r²SCAN": -0.17, "HSE06": -0.17, "PBEsol": -0.21}, {"member": "amorphous SiO₂ with 4.1 Si–CH₃ per nm²", "note": "1s of C in C2H4O, bonded to H, O and C, and to C of the surface; counted from free MeCHO's C bonded to H, O and C; its sort is unchecked against measurements", "r²SCAN": -2.81, "HSE06": -2.86, "PBEsol": -2.79}, {"member": "α-cristobalite SiO₂(101) with 2.4 OSiMe₃ and 2.4 OH per nm²", "note": "1s of C in C2H4O, bonded to H, O and C, and to C of the surface; counted from free MeCHO's C bonded to H, O and C; its sort is unchecked against measurements", "r²SCAN": -2.43, "HSE06": -2.48, "PBEsol": -2.39}], "agreement": {"margin": 0.1, "all methods": {"on_each_member's_sign": {"agree": 6, "disagree": 0, "too_close_to_tell": 1}, "on_each_pair's_order": {"agree": 21, "disagree": 0}}, "PBEsol against r²SCAN": {"on_each_member's_sign": {"agree": 6, "disagree": 0, "too_close_to_tell": 1}, "on_each_pair's_order": {"agree": 21, "disagree": 0}, "mean_difference": 0.0329, "mean_absolute_difference_as_percent_of_the_mean_size": 3.2, "mean_absolute_difference_in_changes_between_members_as_percent_of_their_mean_size": 7.1}, "HSE06 against r²SCAN": {"on_each_member's_sign": {"agree": 5, "disagree": 0, "too_close_to_tell": 1}, "on_each_pair's_order": {"agree": 15, "disagree": 0}, "mean_difference": -0.0367, "mean_absolute_difference_as_percent_of_the_mean_size": 2.1, "mean_absolute_difference_in_changes_between_members_as_percent_of_their_mean_size": 2.7}}}, {"quantity": "shift from free MeCHO's C bonded to 3 H and C, in eV", "methods_and_checks": ["Plane-wave PAW DFT in VASP 6.6.1, as the difference of total energies with and without a core hole, corrected on a surface for the hole's periodic images. Each functional takes the same structure, which r²SCAN+rVV10 in our DFT code relaxed, mostly from a learned potential's proposal. Each element's binding energies are tied to one measured line, so the functionals' agreement on their size shows little, and it's their changes between members that test them. The runs have a frozen core, and on our test molecules r²SCAN's 2p shifts of Al, Si, P and S were on average 6 to 7% larger than all-electron PySCF's, by up to 0.6 eV, and some metals' were off by as large a share or more. A small shift whose initial- and final-state parts nearly cancel can be off by a larger one. A member with unlike atoms of an element gives the sort that its note names. Unless the quantity names an element, that atom can be of another element from one member to the next, as the one that binds comes first. Outside metals each face has its own zero, its vacuum level, so a change of binding energy between faces includes that of their potentials, and spectra wouldn't show it as it stands. Members can differ in their site and coverage, and their own records have the known errors."], "members": [{"member": "bare Ru(0001)", "note": "1s of C in C2H3O, bonded to 3 H and C; counted from free MeCHO's C bonded to 3 H and C", "r²SCAN": -2.02, "RPBE": -2.1, "PBEsol": -1.95}, {"member": "Si(100)-(2×1), with one H on each dimer atom", "note": "1s of C in C2H5O, bonded to 3 H and C; counted from free MeCHO's C bonded to 3 H and C", "r²SCAN": -1.81, "HSE06": -1.85, "PBEsol": -1.83}, {"member": "β-Si₃N₄(0001) with 6.0 NH₂ and 6.0 NH per nm²", "note": "1s of C in C2H4O, bonded to 3 H and C; counted from free MeCHO's C bonded to 3 H and C; its sort is unchecked against measurements", "r²SCAN": -2.39, "HSE06": -2.41, "PBEsol": -2.42}, {"member": "amorphous SiO₂ with 4.1 OH per nm²", "note": "1s of C in C2H4O, bonded to 3 H and C; counted from free MeCHO's C bonded to 3 H and C; its sort is unchecked against measurements", "r²SCAN": -1.01, "HSE06": -1.01, "PBEsol": -1.05}, {"member": "α-cristobalite SiO₂(101) with 4.9 single silanols per nm²", "note": "1s of C in C2H4O, bonded to 3 H and C; counted from free MeCHO's C bonded to 3 H and C; its sort is unchecked against measurements", "r²SCAN": -0.88, "HSE06": -0.89, "PBEsol": -0.91}, {"member": "amorphous SiO₂ with 4.1 Si–CH₃ per nm²", "note": "1s of C in C2H4O, bonded to 3 H and C; counted from free MeCHO's C bonded to 3 H and C; its sort is unchecked against measurements", "r²SCAN": -1.87, "HSE06": -1.89, "PBEsol": -1.9}, {"member": "α-cristobalite SiO₂(101) with 2.4 OSiMe₃ and 2.4 OH per nm²", "note": "1s of C in C2H4O, bonded to 3 H and C; counted from free MeCHO's C bonded to 3 H and C; its sort is unchecked against measurements", "r²SCAN": -1.54, "HSE06": -1.55, "PBEsol": -1.57}], "agreement": {"margin": 0.1, "all methods": {"on_each_member's_sign": {"agree": 7, "disagree": 0}, "on_each_pair's_order": {"agree": 19, "disagree": 0, "too_close_to_tell": 2}}, "PBEsol against r²SCAN": {"on_each_member's_sign": {"agree": 7, "disagree": 0}, "on_each_pair's_order": {"agree": 19, "disagree": 0, "too_close_to_tell": 2}, "mean_difference": -0.0157, "mean_absolute_difference_as_percent_of_the_mean_size": 2.2, "mean_absolute_difference_in_changes_between_members_as_percent_of_their_mean_size": 5.1}, "HSE06 against r²SCAN": {"on_each_member's_sign": {"agree": 6, "disagree": 0}, "on_each_pair's_order": {"agree": 14, "disagree": 0, "too_close_to_tell": 1}, "mean_difference": -0.0167, "mean_absolute_difference_as_percent_of_the_mean_size": 1.1, "mean_absolute_difference_in_changes_between_members_as_percent_of_their_mean_size": 2.3}}}, {"quantity": "shift from the substrate's own line, of a surface atom that the species has changed, in eV", "methods_and_checks": ["Plane-wave PAW DFT in VASP 6.6.1, as the difference of total energies with and without a core hole, corrected on a surface for the hole's periodic images. Each functional takes the same structure, which r²SCAN+rVV10 in our DFT code relaxed, mostly from a learned potential's proposal. Each element's binding energies are tied to one measured line, so the functionals' agreement on their size shows little, and it's their changes between members that test them. The runs have a frozen core, and on our test molecules r²SCAN's 2p shifts of Al, Si, P and S were on average 6 to 7% larger than all-electron PySCF's, by up to 0.6 eV, and some metals' were off by as large a share or more. A small shift whose initial- and final-state parts nearly cancel can be off by a larger one. A member with unlike atoms of an element gives the sort that its note names. Unless the quantity names an element, that atom can be of another element from one member to the next, as the one that binds comes first. Outside metals each face has its own zero, its vacuum level, so a change of binding energy between faces includes that of their potentials, and spectra wouldn't show it as it stands. Members can differ in their site and coverage, and their own records have the known errors."], "members": [{"member": "bare Ru(0001)", "note": "3d5/2 of surface Ru bonded to H and 9 Ru, and to C of the species", "r²SCAN": -0.2, "RPBE": -0.19, "PBEsol": -0.21}, {"member": "Si(100)-(2×1), with one H on each dimer atom", "note": "2p3/2 of surface Si bonded to 3 Si, and to O of the species", "r²SCAN": 0.81, "HSE06": 0.81, "PBEsol": 0.72}, {"member": "β-Si₃N₄(0001) with 6.0 NH₂ and 6.0 NH per nm²", "note": "2p3/2 of surface Si bonded to 3 N, and to O of the species; its sort is unchecked against measurements", "r²SCAN": 0.32, "HSE06": 0.33, "PBEsol": 0.31}, {"member": "amorphous SiO₂ with 4.1 OH per nm²", "note": "1s of surface O bonded to Si, and to C of the species; its sort is unchecked against measurements", "r²SCAN": -0.04, "HSE06": -0.02, "PBEsol": 0.02}, {"member": "α-cristobalite SiO₂(101) with 4.9 single silanols per nm²", "note": "2p3/2 of surface Si bonded to 3 O, and to O of the species; its sort is unchecked against measurements", "r²SCAN": -0.17, "HSE06": -0.16, "PBEsol": -0.16}, {"member": "amorphous SiO₂ with 4.1 Si–CH₃ per nm²", "note": "2p3/2 of surface Si bonded to 2 O and C, and to O of the species; its sort is unchecked against measurements", "r²SCAN": -1.08, "HSE06": -1.08, "PBEsol": -1.0}, {"member": "α-cristobalite SiO₂(101) with 2.4 OSiMe₃ and 2.4 OH per nm²", "note": "2p3/2 of surface Si bonded to O and 2 C, and to O of the species; its sort is unchecked against measurements", "r²SCAN": -1.31, "HSE06": -1.31, "PBEsol": -1.16}], "agreement": {"margin": 0.1, "all methods": {"on_each_member's_sign": {"agree": 6, "disagree": 0, "too_close_to_tell": 1}, "on_each_pair's_order": {"agree": 20, "disagree": 0, "too_close_to_tell": 1}}, "PBEsol against r²SCAN": {"on_each_member's_sign": {"agree": 6, "disagree": 0, "too_close_to_tell": 1}, "on_each_pair's_order": {"agree": 20, "disagree": 0, "too_close_to_tell": 1}, "mean_difference": 0.0271, "mean_absolute_difference_as_percent_of_the_mean_size": 10.4, "mean_absolute_difference_in_changes_between_members_as_percent_of_their_mean_size": 10.4}, "HSE06 against r²SCAN": {"on_each_member's_sign": {"agree": 5, "disagree": 0, "too_close_to_tell": 1}, "on_each_pair's_order": {"agree": 15, "disagree": 0}, "mean_difference": 0.00667, "mean_absolute_difference_as_percent_of_the_mean_size": 1.1, "mean_absolute_difference_in_changes_between_members_as_percent_of_their_mean_size": 0.9}}}, {"quantity": "O 1s binding energy from the clean face's vacuum level, in eV", "methods_and_checks": ["Plane-wave PAW DFT in VASP 6.6.1, as the difference of total energies with and without a core hole, corrected on a surface for the hole's periodic images. Each functional takes the same structure, which r²SCAN+rVV10 in our DFT code relaxed, mostly from a learned potential's proposal. Each element's binding energies are tied to one measured line, so the functionals' agreement on their size shows little, and it's their changes between members that test them. The runs have a frozen core, and on our test molecules r²SCAN's 2p shifts of Al, Si, P and S were on average 6 to 7% larger than all-electron PySCF's, by up to 0.6 eV, and some metals' were off by as large a share or more. A small shift whose initial- and final-state parts nearly cancel can be off by a larger one. A member with unlike atoms of an element gives the sort that its note names. Unless the quantity names an element, that atom can be of another element from one member to the next, as the one that binds comes first. Outside metals each face has its own zero, its vacuum level, so a change of binding energy between faces includes that of their potentials, and spectra wouldn't show it as it stands. Members can differ in their site and coverage, and their own records have the known errors."], "members": [{"member": "Si(100)-(2×1), with one H on each dimer atom", "note": "1s of O in C2H5O, bonded to C, and to Si of the surface", "r²SCAN": 536.23, "HSE06": 536.17, "PBEsol": 536.29}, {"member": "β-Si₃N₄(0001) with 6.0 NH₂ and 6.0 NH per nm²", "note": "1s of O in C2H4O, bonded to C, and to Si of the surface; its sort is unchecked against measurements", "r²SCAN": 535.35, "HSE06": 535.31, "PBEsol": 535.42}, {"member": "amorphous SiO₂ with 4.1 OH per nm²", "note": "1s of O in C2H4O, bonded to C, and to Si of the surface; its sort is unchecked against measurements", "r²SCAN": 538.38, "HSE06": 538.38, "PBEsol": 538.43}, {"member": "α-cristobalite SiO₂(101) with 4.9 single silanols per nm²", "note": "1s of O in C2H4O, bonded to C, and to Si of the surface; its sort is unchecked against measurements", "r²SCAN": 537.88, "HSE06": 537.86, "PBEsol": 537.91}, {"member": "amorphous SiO₂ with 4.1 Si–CH₃ per nm²", "note": "1s of O in C2H4O, bonded to C, and to Si of the surface; its sort is unchecked against measurements", "r²SCAN": 536.8, "HSE06": 536.77, "PBEsol": 536.87}, {"member": "α-cristobalite SiO₂(101) with 2.4 OSiMe₃ and 2.4 OH per nm²", "note": "1s of O in C2H4O, bonded to C, and to Si of the surface; its sort is unchecked against measurements", "r²SCAN": 536.95, "HSE06": 536.91, "PBEsol": 537.02}], "agreement": {"margin": 0.1, "all methods": {"on_each_member's_sign": {"agree": 6, "disagree": 0}, "on_each_pair's_order": {"agree": 15, "disagree": 0}}, "HSE06 against r²SCAN": {"on_each_member's_sign": {"agree": 6, "disagree": 0}, "on_each_pair's_order": {"agree": 15, "disagree": 0}, "mean_difference": -0.0317, "mean_absolute_difference_as_percent_of_the_mean_size": 0.0, "mean_absolute_difference_in_changes_between_members_as_percent_of_their_mean_size": 1.8}, "PBEsol against r²SCAN": {"on_each_member's_sign": {"agree": 6, "disagree": 0}, "on_each_pair's_order": {"agree": 15, "disagree": 0}, "mean_difference": 0.0583, "mean_absolute_difference_as_percent_of_the_mean_size": 0.0, "mean_absolute_difference_in_changes_between_members_as_percent_of_their_mean_size": 1.3}}}, {"quantity": "C 1s binding energy from the clean face's vacuum level, in eV", "methods_and_checks": ["Plane-wave PAW DFT in VASP 6.6.1, as the difference of total energies with and without a core hole, corrected on a surface for the hole's periodic images. Each functional takes the same structure, which r²SCAN+rVV10 in our DFT code relaxed, mostly from a learned potential's proposal. Each element's binding energies are tied to one measured line, so the functionals' agreement on their size shows little, and it's their changes between members that test them. The runs have a frozen core, and on our test molecules r²SCAN's 2p shifts of Al, Si, P and S were on average 6 to 7% larger than all-electron PySCF's, by up to 0.6 eV, and some metals' were off by as large a share or more. A small shift whose initial- and final-state parts nearly cancel can be off by a larger one. A member with unlike atoms of an element gives the sort that its note names. Unless the quantity names an element, that atom can be of another element from one member to the next, as the one that binds comes first. Outside metals each face has its own zero, its vacuum level, so a change of binding energy between faces includes that of their potentials, and spectra wouldn't show it as it stands. Members can differ in their site and coverage, and their own records have the known errors."], "members": [{"member": "Si(100)-(2×1), with one H on each dimer atom", "note": "1s of C in C2H5O, bonded to 2 H, O and C", "r²SCAN": 290.89, "HSE06": 290.9, "PBEsol": 290.83}, {"member": "β-Si₃N₄(0001) with 6.0 NH₂ and 6.0 NH per nm²", "note": "1s of C in C2H4O, bonded to H, O and C, and to N of the surface; its sort is unchecked against measurements", "r²SCAN": 291.12, "HSE06": 291.18, "PBEsol": 291.06}, {"member": "amorphous SiO₂ with 4.1 OH per nm²", "note": "1s of C in C2H4O, bonded to H, O and C, and to O of the surface; its sort is unchecked against measurements", "r²SCAN": 294.12, "HSE06": 294.22, "PBEsol": 294.01}, {"member": "α-cristobalite SiO₂(101) with 4.9 single silanols per nm²", "note": "1s of C in C2H4O, bonded to H, O and C, and to O of the surface; its sort is unchecked against measurements", "r²SCAN": 293.89, "HSE06": 293.99, "PBEsol": 293.81}, {"member": "amorphous SiO₂ with 4.1 Si–CH₃ per nm²", "note": "1s of C in C2H4O, bonded to H, O and C, and to C of the surface; its sort is unchecked against measurements", "r²SCAN": 291.25, "HSE06": 291.31, "PBEsol": 291.23}, {"member": "α-cristobalite SiO₂(101) with 2.4 OSiMe₃ and 2.4 OH per nm²", "note": "1s of C in C2H4O, bonded to H, O and C, and to C of the surface; its sort is unchecked against measurements", "r²SCAN": 291.64, "HSE06": 291.69, "PBEsol": 291.63}], "agreement": {"margin": 0.1, "all methods": {"on_each_member's_sign": {"agree": 6, "disagree": 0}, "on_each_pair's_order": {"agree": 15, "disagree": 0}}, "HSE06 against r²SCAN": {"on_each_member's_sign": {"agree": 6, "disagree": 0}, "on_each_pair's_order": {"agree": 15, "disagree": 0}, "mean_difference": 0.0633, "mean_absolute_difference_as_percent_of_the_mean_size": 0.0, "mean_absolute_difference_in_changes_between_members_as_percent_of_their_mean_size": 2.4}, "PBEsol against r²SCAN": {"on_each_member's_sign": {"agree": 6, "disagree": 0}, "on_each_pair's_order": {"agree": 15, "disagree": 0}, "mean_difference": -0.0567, "mean_absolute_difference_as_percent_of_the_mean_size": 0.0, "mean_absolute_difference_in_changes_between_members_as_percent_of_their_mean_size": 2.7}}}]}